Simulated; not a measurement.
{"formula": "Ca2PF", "space_group": "Pmmn", "property": "elastic stiffness", "method": {"name": "r²SCAN, from the stresses under strains of about 1% with the atoms relaxed, at 0 K", "program": "dft", "known_error": "In our tests of r²SCAN on semiconductors and insulators without moments, the bulk modulus was typically 6% from the measured one (167 crystals), and the shear modulus 4%, mostly too high (57)."}, "notes": ["The constants are the independent ones, in Voigt's notation, with x along a and y in the plane of a and b.", "The first three moduli are a polycrystal's, as Hill's means of Reuss's and Voigt's bounds, and they give the sound speeds and the Debye temperature. The hydrostatic bulk modulus is a single crystal's, in the limit of zero pressure. The minimum conductivity is Cahill's estimate of what vibrations alone would carry in the same solid fully disordered, at high temperature, and isn't the crystal's.", "An elastically stable crystal can still have unstable vibrations.", "The remaining notes are on the crystal's structure and ground state.", "The gap in r²SCAN is typically 20 to 30% too narrow, by our tests."], "structure": {"origin_choice": 2, "cell": {"a": 3.884, "b": 4.278, "c": 10.206}, "sites": [["Ca", "2a", 0.25, 0.25, 0.1112], ["Ca", "2b", 0.25, 0.75, 0.3855], ["P", "2a", 0.25, 0.25, 0.8228], ["F", "2a", 0.25, 0.25, 0.4709]], "relaxed_in": "r²SCAN", "starting_structure": "a calculated one from the Alexandria database"}, "values": {"bulk_modulus_GPa": 59.6, "shear_modulus_GPa": 34.8, "young_modulus_GPa": 87.4, "poisson_ratio": 0.26, "elastically_stable": true, "elastic_constants_GPa": {"C11": 127, "C12": 27.4, "C13": 26.8, "C22": 113, "C23": 50.5, "C33": 89.9, "C44": 34.9, "C55": 34.1, "C66": 34.4}, "density_g_per_cm3": 2.55, "hydrostatic_bulk_modulus_GPa": 59.3, "bulk_modulus_bounds_GPa": [59.3, 59.9], "shear_modulus_bounds_GPa": [33.9, 35.7], "universal_anisotropy_index": 0.27, "bulk_over_shear_modulus": 1.71, "young_moduli_along_x_y_z_GPa": [117, 83.4, 65.6], "linear_compressibilities_along_x_y_z_per_TPa": [5.45, 4.38, 7.04], "longitudinal_sound_speed_km_per_s": 6.45, "transverse_sound_speed_km_per_s": 3.7, "mean_sound_speed_km_per_s": 4.11, "debye_temperature_K": 442, "minimum_lattice_thermal_conductivity_W_per_m_K": 1.0}, "ground_state": {"method": "r²SCAN", "program": "dft", "energy_above_hull_meV_per_atom": 23, "magnetic_order": "none"}, "run_times": {"this_property": ["r²SCAN relaxation in a fixed cell for the elastic constants, 6 runs (8 atoms, 100 k-points): from 14 s to 18 s (both of those: 4 steps) on 4 vCPUs (AMD EPYC), summing to 99 s."]}}